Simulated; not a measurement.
{"formula": "RhPd8", "space_group": "I4/mmm", "property": "magnetic moments under pressure", "method": {"name": "r²SCAN, from cells of slightly less and more volume with the shape and atoms relaxed, at 0 K", "program": "dft", "known_error": "In our tests of r²SCAN on three strongly magnetic metals, the net moment's fall with pressure was within 12% of the measured one in two of them, but three times too small in YFe₂, and in 29 crystals whose d ln m/d ln V was 1 or more, another meta-GGA found no magnetic order in half, and typically differed by a factor of two in the rest."}, "notes": ["The remaining notes are on the crystal's structure and ground state.", "r²SCAN can give a metal moments that are too large, or that the real one lacks, and can choose the wrong order."], "caution": "The crystal's structure or ground state is in some doubt; see the notes after the results.", "structure": {"cell": {"a": 8.295, "c": 3.898}, "sites": [["Rh", "2a", 0, 0, 0], ["Pd", "8h", 0.3352, 0.3352, 0], ["Pd", "8i", 0.3316, 0, 0]], "relaxed_in": "r²SCAN", "starting_structure": "a calculated one from the Alexandria database"}, "values": {"log_moment_slope_with_log_volume": 0.33, "hydrostatic_bulk_modulus_GPa": 189}, "ground_state": {"method": "r²SCAN", "program": "dft", "energy_above_hull_meV_per_atom": 24, "magnetic_order": "ferromagnetic"}, "notes_on_the_results": {"notes": ["With 2% less and more volume (steps of 0.02 in ln V), and the shape and atoms relaxed, in the same magnetic order, the pressure changes by +3.98 and −3.56 GPa, which is a bulk modulus of 189 GPa. Each 1% of volume changes a by 0.34% and c by 0.33%.", "The integral of the spin density's size, which is 0.59 μB per atom, changes by −0.73% when squeezed and by +0.61% when stretched, so d ln m/d ln V is 0.33. The net moment changes by −0.023 and +0.017 μB per formula unit.", "The remaining notes are on the crystal's structure and ground state.", "The ground state leaves out spin–orbit coupling, which is strong on Rh, and can change or remove the moments, and with them the order and any gap."]}, "run_times": {"this_property": ["r²SCAN relaxation in a fixed cell, 7 runs (9 atoms, 648 k-points, spin-polarised): from 8 s (1 step) to 20 s (3 steps) on 16 vCPUs, summing to 94 s."]}}